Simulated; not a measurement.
{"fragment": "COH", "formula": "CHO", "face": "D0₂₃-ZrAl₃(110)", "about": "Part of a network of reactions for the thermal atomic layer deposition of ZrAl3 on itself. The slab was cut from the crystal at rev-vdW-DF2's lattice (a = 4.007, c = 17.296 Å), and is 8.6 Å thick, with its lowest 57% of atoms held and Al outermost. In rev-vdW-DF2 it had the lowest surface energy of 26 endings of 5 low-index faces that aren't polar, each in its smallest cell, at chemical potentials midway between those of the film's equilibria with its two neighbouring solids. In rev-vdW-DF2's tests of this slab with Cl, CO and an adatom, a finer k-mesh than the energies' moved an energy of adsorption by up to 0.03 eV (1.9%), a wider cell (where the site was the same) by 0.01 eV (0.7%), and more held layers by 0.05 eV (3.6%), where the percentages are of those energies' mean size. The film is taken to be this form of the crystal, though it may grow in another, or be amorphous.", "method": "Plane-wave PAW DFT. rev-vdW-DF2 made the structures and vibrations, from starts that learned potentials proposed, and r²SCAN+rVV10, optB88-vdW and RPBE are single points on those structures. optB88-vdW is close kin to rev-vdW-DF2, so their agreement shows little, and RPBE has no dispersion, so it binds large fragments too weakly. A star marks what is adsorbed. Each fragment is alone in its cell on a clean face, where a film that grows is crowded and rough. Energies are electronic, with no zero-point energy unless they say so. The slab is Al66Zr18, with its lowest 48 atoms held, in a cell of 1.47 nm² by 25 Å, with a dipole correction. Its k-mesh is 2×2 shifted for structures and 3×3 shifted for energies, which are extrapolated from a Gaussian smearing of 0.2 eV. Each energy had a search for lower electronic states. rev-vdW-DF2's also tested for a magnet, and the other methods have spin only where it found one. Free molecules and solids were relaxed in rev-vdW-DF2 too, in cells and meshes of their own, and each method has one cutoff for them and the slab. Atoms count as bonded within 1.22 times the sum of their covalent radii plus 0.1 Å, and hollows of different stacking aren't told apart. Wavenumbers are with the slab held still, so by the reduced mass the stretch of a bond to one of its atoms is too low, by up to about half where that atom is much the lighter.", "search": "The learned potential PET-MAD relaxed 40 starts, which were made by docking it at random sites. It then tried 16 changes to the lowest. Another learned potential relaxed 96 more starts. DFT relaxed 5 of the proposed structures.", "known_errors": ["Against 9 binding energies of H, O and small molecules on Ru, Rh and Ir, derived from measurements, the mean absolute error was 0.33 eV (29% of the mean size) in rev-vdW-DF2, 0.49 (43%) in r²SCAN+rVV10, 0.33 (29%) in optB88-vdW and 0.29 (25%) in RPBE. In rev-vdW-DF2, all of them were too strong. RPBE's error is mostly that of NH₃ and two alkanes, which it binds too weakly or not at all. In rev-vdW-DF2, 7 differences between them of over 0.2 eV (0.61 on average) were 25% off, and 100% had the right sign. So rev-vdW-DF2 missed our pass mark (0.2 eV and 25%, with differences under 50% off and 85% right in sign). Trends between faces are barely tested. No measured case had a halogen, a precursor or a large ligand, or was on Mo or a compound.", "A random 75 early fragments were searched again, about three times as hard and from another seed. In rev-vdW-DF2 that found a state over 0.1 eV lower (3% of a mean formation energy) in 6 of them, by at most 0.8 eV. The larger ones among them had had about 50 to 65 starts on PET-MAD, where later ones have 112."], "formation_energy_eV": {"reaction": "CH4(g) + H2O(g) → COH* + 2.5 H2(g)", "rev-vdW-DF2": 2.32, "r²SCAN+rVV10": 2.59, "optB88-vdW": 2.26, "RPBE": 3.03, "range": "0.77 eV, 30% of their mean size (0.33 eV without RPBE)", "signs": "agree"}, "in_rev-vdW-DF2": {"bonded": "C to 3 Al and 1 Zr; O to 1 Al", "bonds_to_the_slab_Å": {"C1–Al(s)": [2.04, 2.06, 2.22], "C1–Zr(s)": [2.19], "O2–Al(s)": [2.0]}, "own_bonds_Å": {"C1–O2": 1.5, "O2–H3": 0.99}, "bader_charge_e": -2.17, "bader_charges_e": {"C1": -1.56, "O2": -1.15, "H3": 0.54}, "work_function_eV": {"clean": 4.21, "with_it": 4.11}, "d_band_centre_of_the_bonded_atoms_when_clean_eV": 1.24, "largest_move_of_a_slab_atom_Å": 0.27, "poses_and_their_eV_above_it_on_the_structures_mesh": [["C to 3 Al and 1 Zr; O to 1 Al", 0.0], ["C to 2 Al and 1 Zr; O to 1 Zr", 0.02], ["C to 2 Al and 2 Zr; O to 1 Al", 0.02], ["C to 2 Al and 1 Zr", 0.33]], "structure_Å": "C1 0.00 0.00 0.09; O2 -0.71 0.51 1.31; H3 -1.31 -0.19 1.66; Zr(s) 1.11 1.08 -1.46; Al(s) -1.03 -1.02 -1.34; Al(s) 1.52 -1.38 0.12; Al(s) -1.44 1.67 -0.15"}, "run_times": ["a search for a fragment's poses with the learned potential PET-MAD (87 atoms): 204 s on 16 vCPUs (AMD EPYC).", "relaxations with a learned potential, and not DFT (87 atoms): 6 s on one shared H100.", "rev-vdW-DF2 relaxation of a slab, 6 runs (84 to 87 atoms): 34 to 293 s each on 16 vCPUs (AMD EPYC, Intel Xeon).", "rev-vdW-DF2 single point on a slab, with a search for lower electronic states, 4 runs (84 to 87 atoms): 63 to 538 s each on 16 vCPUs (AMD EPYC, Intel Xeon).", "r²SCAN+rVV10 single point on a slab, with a search for lower electronic states, 2 runs (84 to 87 atoms): 99 to 353 s each on 16 vCPUs (AMD EPYC, Intel Xeon).", "optB88-vdW single point on a slab, with a search for lower electronic states, 2 runs (84 to 87 atoms): 56 to 123 s each on 16 vCPUs (AMD EPYC, Intel Xeon).", "RPBE single point on a slab, with a search for lower electronic states, 2 runs (84 to 87 atoms): 31 to 44 s each on 16 vCPUs (AMD EPYC).", "rev-vdW-DF2 force constants of an adsorbate by finite differences in the DFT code (87 atoms): 346 s on 16 vCPUs (Intel Xeon)."]}